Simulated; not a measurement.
{"formula": "Ba2ZnBi2", "space_group": "Ibam", "property": "point defect", "of": {"defect": "K on Ba's site"}, "method": {"name": "r²SCAN+rVV10 supercell at one k-point, searched from several starting structures in PBEsol, corrected for its size, and set against HSE06's band edges", "program": "VASP 6.6.1, with our DFT code for the band edges and the permittivity, and pydefect 0.10.1 for the correction", "known_error": "Twenty-four acceptors' levels were 0.26 eV from measured ones on average, and mostly too deep; formation energies were 0.5 eV off for Schottky and Frenkel pairs, nearly all in halides, and a like calculation of neutral oxygen vacancies was 0.8 eV off."}, "notes": ["Charges from +1 to −1 were calculated, in a supercell of 50 atoms whose images lie 13.4 Å apart. There, at one mean-value k-point, away from Γ, VASP relaxed eight defect structures with PBEsol, and then, with r²SCAN+rVV10, the best at each charge that the defect held. A relaxation stops, often at its first step in the second functional, once it is predicted to gain under 4 meV more in the first or 8 meV in the second, and that gain is counted. One that runs out of steps may have up to 50 meV left. The size correction (after Kumagai and Oba) uses a static permittivity of 17 to 26 by axis.", "Only the nearest neighbours are listed, so longer bonds may be left out.", "The remaining notes are on the crystal's structure and ground state.", "Without spin–orbit coupling, the gap in r²SCAN+rVV10 of a compound of Pb, Bi or Po can be far wider than the real one, as it is in PbTe and Bi₂Te₃.", "With spin–orbit coupling a gap in r²SCAN+rVV10 is usually too narrow, so it needn't be nearer the real one than the gap without."], "values": {"host_band_gap_eV": 0.55, "stable_charges": [0, -1], "transition_levels": [{"charges": "0/-1", "above_valence_band_eV": 0.01, "below_conduction_band_eV": 0.54, "kind": "shallow acceptor"}], "formation_energy_with_fermi_level_at_valence_band_top_eV": {"0": 0.29, "-1": 0.3}, "formation_energy_with_fermi_level_in_mid_gap_eV": 0.02, "growth_for_these_energies": {"favours_the_defect": "most", "chemical_potentials_from_elements_at_0_K_eV": {"K": -0.7, "Ba": -2.03}, "in_equilibrium_with": ["solid KBi from the Materials Project", "solid KZnBi (structure by analogy)"]}}, "structure": {"cell": {"a": 7.299, "b": 14.372, "c": 7.096}, "sites": [["Ba", "8j", 0.207, 0.3647, 0], ["Zn", "4a", 0, 0, 0.25], ["Bi", "8j", 0.2088, 0.1129, 0]], "relaxed_in": "r²SCAN+rVV10", "starting_structure": "a measured one from the Crystallography Open Database"}, "ground_state": {"method": "r²SCAN+rVV10", "program": "our DFT code", "energy_above_hull_meV_per_atom": 0, "magnetic_order": "none"}, "notes_on_the_results": {"notes": ["Aligned by the mean electrostatic potential, HSE06's valence-band top lies 0.12 eV below r²SCAN+rVV10's, and its conduction-band bottom 0.16 eV above r²SCAN+rVV10's, whose gap is 0.27 eV with the supercell's settings. Spin–orbit coupling is left out, and may narrow that gap by up to about 1 eV. Unless it is said below, a deep level stays put while those edges move, so its depth changes by that edge's shift.", "The level (0/−1) is shallow: no deeper state of its hole was found by a search that began in PBEsol, and a hydrogen-like model with a calculated band mass of 0.34 free-electron masses binds it by roughly 0.011 eV.", "At a charge of −1, it has 2 Zn at 3.37 Å, 6 Bi at 3.58 to 3.76 Å and 2 Ba at 4.54 Å, where Ba had 2 Zn at 3.39 Å, 6 Bi at 3.62 to 3.68 Å and 2 Ba at 4.66 Å.", "With the Fermi level less than 0.25 eV below the conduction-band bottom its energy is below zero, so it would form until it had pushed the Fermi level back.", "The remaining notes are on the crystal's structure and ground state.", "Spin–orbit coupling takes the ground state's density of states at the Fermi level from 0.00 to 0.07 per eV per atom."]}, "run_times": {"this_property": ["Our DFT code, r²SCAN single point, 2 runs (10 atoms): 9 s (32 k-points) and 12 s (120 k-points) on 4 vCPUs (AMD EPYC).", "Our DFT code, r²SCAN single point with band energies (10 atoms, 72 k-points, bands at 80 k-points): 10 s on 16 vCPUs (AMD EPYC).", "Our DFT code, r²SCAN single point with band energies (10 atoms, 72 k-points, bands at 22 k-points): 17 s on 4 vCPUs (AMD EPYC).", "Our DFT code, HSE06 single point with band energies (10 atoms, 48 k-points, bands at 2 k-points): 96 s on 16 vCPUs (Intel Xeon).", "Our DFT code, r²SCAN single point with band energies (10 atoms, 48 k-points, bands at 4 k-points): 13 s on 4 vCPUs (Intel Xeon Platinum 8488C).", "Our DFT code, r²SCAN DFPT Γ-point phonons, permittivity and Born charges with their ground state (10 atoms, 120 k-points, 7×7×7 k-mesh for the density and further k-points of its own for the field's response): 11 s on one H100 GPU.", "pydefect, finite-size charge corrections, 7 runs: 2 to 3 s each on 4 vCPUs (Intel Xeon), summing to 15 s.", "Its runs, timed or not, include those on the perfect crystal, and any on an element, but not those behind its hull of competing phases."]}}